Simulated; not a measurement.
{"formula": "Ra4SrBr10", "space_group": "I4/m", "property": "electric field gradients and quadrupole couplings", "method": {"name": "r²SCAN+rVV10", "program": "dft", "known_error": "In our tests on 74 crystals, 83 quadrupole couplings of various elements lay typically 10% from the measured ones, and within 25% four times in five, though small ones can be far off."}, "notes": ["The gradients are for atoms at rest. Vzz is the tensor's principal value of largest size. A coupling is the size of eQVzz/h, for the isotope's tabulated quadrupole moment Q (Stone, IAEA, INDC(NDS)-0833, 2021). A site's number counts its element's sites in the structure's order.", "We haven't compared a gradient at Ra with measurement, so the known error doesn't cover it.", "The values leave out spin–orbit coupling.", "The remaining notes are on the crystal's structure and ground state.", "Nearly all the compounds of Ra from which the hull is built are copies of like elements' compounds, so a missing competing phase is likelier than usual.", "The gap of a halide in r²SCAN+rVV10 is typically 25 to 35% too narrow, by our tests."], "structure": {"cell": {"a": 12.246, "c": 7.755}, "sites": [["Ra", "8h", 0.2023, 0.3994, 0], ["Sr", "2a", 0, 0, 0], ["Br", "4d", 0, 0.5, 0.25], ["Br", "16i", 0.097, 0.1933, 0.2409]], "relaxed_in": "r²SCAN+rVV10", "starting_structure": "a guess, made by putting other elements into another crystal's structure, with its cell estimated from like compounds, by learned potentials and a fit to DFT's volumes"}, "values": {"sites": {"Ra": {"Vzz_1e21_V_per_m2": 1.88, "asymmetry": 0.79}, "Sr": {"Vzz_1e21_V_per_m2": 0.017, "asymmetry": 0.0, "isotope": "87Sr", "quadrupole_coupling_size_MHz": 0.125, "highest_NQR_line_MHz": 0.021}, "Br1": {"Vzz_1e21_V_per_m2": -0.57, "asymmetry": 0.0, "Vzz_axis": "along c", "isotope": "79Br", "quadrupole_coupling_size_MHz": 4.23, "highest_NQR_line_MHz": 2.12}, "Br2": {"Vzz_1e21_V_per_m2": 2.49, "asymmetry": 0.23, "Vzz_axis": "towards a neighbouring Sr", "isotope": "79Br", "quadrupole_coupling_size_MHz": 18.6, "highest_NQR_line_MHz": 9.36}}}, "ground_state": {"method": "r²SCAN+rVV10", "program": "dft", "energy_above_hull_meV_per_atom": 32, "magnetic_order": "none"}, "notes_on_the_results": {"notes": ["By Löwdin's projections, Br1's p orbital along the axis of Vzz holds 1.82 electrons, and the two across it 1.81 each on average; Br2's p orbital along the axis of Vzz holds 1.81 electrons, and the two across it 1.82 each on average. These counts move charge from anions to cations, so they compare only between sites with like neighbours, and to about 0.03 electron. In our tests an imbalance of under 0.2 electron followed the gradient poorly."]}, "run_times": {"this_property": ["r²SCAN+rVV10 single point with electric field gradients (15 atoms, 81 k-points): 21 s on 16 vCPUs (Intel Xeon).", "r²SCAN+rVV10 single point (15 atoms, 81 k-points): 33 s on 16 vCPUs (Intel Xeon).", "Together these used 14 vCPU-minutes."]}}